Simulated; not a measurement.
{"formula": "BaMoF5", "space_group": "P2_12_12_1", "property": "relaxed structure and formation energy", "method": {"name": "r²SCAN+U (U = 2.7 eV on Mo)", "program": "dft", "known_error": "On oxides and halides with a U in our tests, it missed measured formation enthalpies by 0.03 eV per atom and volumes by 1% on average. Its competing phases and elements may have used any of our builds. Put on one zero, their energies agreed within 0.13 meV per atom in nine of ten, but about one magnetic run in fifty ended in another state."}, "notes": ["The hull is built from a list of measured and predicted phases of these elements, in the same method. Most of those were relaxed by a learned potential and then loosely by DFT, which in a few left the potential's cell as it was.", "The energies of the metals with a U, and of O₂, F₂ and Cl₂, each have a shift that is fitted to measured formation enthalpies.", "In our tests on fluorides of Cr and Co, the method favoured the metal's higher valence by about 0.2 eV per metal atom, which bears on the energy above the hull.", "A label such as F1 counts that element's sites, in the structure's order.", "The formation energy is relative to bcc Ba, Mo's fitted energy and F₂'s fitted energy.", "The gap in r²SCAN+U may be too narrow, but a U on Mo or W can also open a gap in a crystal that is really a metal.", "r²SCAN+U can choose the wrong magnetic order, or give one to a crystal that really has none."], "caution": "Some of these results are doubtful; see the notes after them.", "structure": {"cell": {"a": 4.803, "b": 6.114, "c": 14.131}, "sites": [["Ba", "4a", 0.3481, 0.1476, 0.1608], ["Mo", "4a", 0.0323, 0.1299, 0.411], ["F", "4a", 0.1415, 0.8829, 0.0094], ["F", "4a", -0.1271, 0.8825, 0.4907], ["F", "4a", 0.3167, 0.6312, 0.1705], ["F", "4a", 0.3113, 0.1094, 0.825], ["F", "4a", 0.3088, 0.6203, 0.8287]], "relaxed_in": "r²SCAN+U (U = 2.7 eV on Mo)", "before_relaxation": {"source": "a guess, made by putting other elements into another crystal's structure, and relaxing or resizing it with learned potentials", "space_group": "P2_12_12_1", "cell": {"a": 5.248, "b": 5.93, "c": 14.237}, "sites": [["Ba", "4a", 0.2411, 0.1526, 0.156], ["Mo", "4a", 0.1901, 0.1327, 0.4109], ["F", "4a", 0.0337, 0.815, 0.0047], ["F", "4a", 0.0552, 0.85, 0.4767], ["F", "4a", 0.0884, 0.6008, 0.1868], ["F", "4a", 0.116, 0.0662, 0.8191], ["F", "4a", 0.1909, 0.5892, 0.8423]]}}, "values": {"formation_energy_eV_per_atom": -3.424, "energy_above_hull_meV_per_atom": 0, "band_gap_eV": 4.43, "gap_is_direct": false, "least_direct_gap_eV": 4.48, "density_g_per_cm3": 5.25, "volume_Å3_per_atom": 14.82, "magnetic_order": "ferromagnetic", "kind_of_order_is_decided_in_this_method": false, "net_moment_μB_per_formula_unit": 3.0, "dimensions_of_bonding": 3, "is_polar": false, "nearest_neighbours_Å": {"Mo–F": 2.03, "Ba–F": 2.68}, "neighbours": {"Ba": "12 F at 2.68 to 3.16 Å [BaF₁₂ anticuboctahedron]", "Mo": "6 F at 2.03 to 2.10 Å [MoF₆ octahedron, angles 84 to 97°]", "F1": "2 Mo at 2.09 and 2.10 Å (129° apart) and 1 Ba at 2.86 Å", "F2": "1 Mo at 2.03 Å and 2 Ba at 2.76 and 2.79 Å", "F3, F4 and F5": "1 Mo at 2.03 to 2.07 Å and 3 Ba at 2.68 to 3.16 Å"}, "shortest_distances_of_other_pairs_Å": {"Ba–Mo": 3.61, "Mo–Mo": 3.77}, "lowest_mixture_of_other_formulas": [{"formula": "Ba2MoF7", "space_group": "Cc", "share_of_atoms": 0.714, "formation_energy_eV_per_atom": -3.65, "structure_is_by_analogy": true}, {"formula": "MoF3", "space_group": "R-3c", "share_of_atoms": 0.286, "formation_energy_eV_per_atom": -2.795, "structure_is_from": "the Materials Project"}], "energy_above_that_mixture_meV_per_atom": -19}, "notes_on_the_results": {"notes": ["DFT reaches this structure both by itself and after a learned potential has taken the relaxation's first steps. No distortion of lower symmetry was looked for, except any that an order of spins or orbitals brings, so the crystal may be unstable against one.", "Another state ties with parallel spins, which are shown by convention.", "The lowest orders that were compared lie within 1 meV per magnetic atom of each other, so in this method the crystal would order only below about 10 K, if at all, unless other pairs of spins couple more strongly.", "The crystal's relaxation moved far from the starting structure.", "Through its 12 F, Ba shares faces with 2 Ba and 2 Mo, edges with 4 Ba and 2 Mo, and corners with 4 Ba and 3 Mo. Through its 6 F, Mo shares faces with 2 Ba, edges with 2 Ba, and corners with 3 Ba and 2 Mo (Mo–F–Mo 129°).", "Another structure of this formula, one built by analogy with a form of BaCrF₅, in space group P2_12_12_1 too, lies 4 meV per atom above the crystal, which counts as a tie, and has nearly the same volume.", "The magnetic order is undecided, since the lowest states are too close to rank with confidence.", "The gap depends on the order: in r²SCAN+U and on the same k-points, another state, with opposed spins and no net moment, has a gap that is 0.22 eV wider.", "Occupations of the d shells' natural orbitals, out of 1 for each spin, with U = 2.7 eV on Mo: Mo, majority 0.99 × 2, 0.98, 0.24, 0.23 and minority 0.21, 0.20, 0.10 × 2, 0.09.", "The band gap runs from the top of the valence bands at a point near k = (0, 0.27, 0) in the majority spin to the bottom of the conduction bands at Γ in the other. At their nearest, the two edges' k-points lie 0.27 Å⁻¹ apart. The least direct gap within one spin lies at Γ. Here k is in the reciprocal axes of the conventional cell."]}, "run_times": {"relaxation_and_ground_state": ["The learned potential PET-MAD, first guess at the structure, which DFT may not use (28 atoms): 16 s on 4 vCPUs (Intel Xeon).", "r²SCAN+U single point, 6 runs (28 atoms): from 30 s (24 k-points, light settings) to 67 s (24 k-points, spin-polarised) on 4 vCPUs (Intel Xeon), summing to 5.1 min.", "r²SCAN+U single point, 20 runs (spin-polarised): from 10 s (28 atoms, 24 k-points, light settings) to 63 s (28 atoms, 96 k-points) on 16 vCPUs, summing to 8.8 min.", "r²SCAN+U relaxation, 4 runs (28 atoms, spin-polarised): from 12 s (18 k-points, 2 steps) to 49 s (24 k-points, 12 steps) on 16 vCPUs (AMD EPYC), summing to 2.0 min.", "r²SCAN+U single point with band energies, 2 runs (28 atoms, 96 k-points, spin-polarised): 36 s (bands at 11 k-points) and 61 s (bands at 48 k-points) on 16 vCPUs (AMD EPYC).", "Together these used 3.7 vCPU-hours."]}}